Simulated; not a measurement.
{"material": "amorphous SiO₂/largely crystalline HfO₂ with an oxide layer of 75% La and 25% B", "family": "dipole layers between amorphous silica and largely crystalline hafnia", "design": {"dopant": "B", "codopant": "La", "share": 75}, "added_cations_1e14_per_cm2": {"B": 1.81, "La": 5.44}, "method": "Learned potentials made this structure. NEP89 quenched the two films, and PET-MAD relaxed them, and then, with every mass set to 25 u, melted the middle of the stack at 5000 K, held it at 3200 K for 4.5 ps, cooled it to 1400 K in 9 ps and then to 100 K, and relaxed it. r²SCAN at 500 eV (PAW, Γ point, dipole correction) then relaxed it for up to 12 steps, towards 0.12 eV/Å. Atoms tagged 0 stayed where the potentials put them, and those tagged 2 moved as one body. The undoped stacks' and crystalline oxides' values were calculated beforehand in the DFT code, with the same PAW files. A threshold shift is the vacuum step of a blank, which is the same stack with a layer of HfO₂, less this stack's.", "check_against_measurements": "This method missed its check: for six elements, differences between mean shifts were 0.32 V off, where 0.25 was allowed and predicting no change gives 0.44. That supports a large change's direction, and not its size. The other quantities are unchecked.", "limits": "There is no silicon channel, gate metal or fixed charge, and the layer was put at the interface by hand. The potentials have no explicit long-range electrostatics. PET-MAD's energies favour large dipoles more than r²SCAN's do, so it probably exaggerates differences between layers. The slab's free faces can set its gap. The melt's height is fixed by an assumed volume for each oxide, which the added thickness mostly repeats.", "note": "This is one small glass. Its step scatters from glass to glass by 0.6 to 1.2 V, depending on the layer, so only the mean of many is a prediction. A state's shares are as the DFT code divides it among the atoms, and another division would give other shares.", "zero_of_the_shifts": "The blank only adds HfO₂ to HfO₂, which should shift nothing, yet its vacuum step lies 0.26 ± 0.05 V from that of the stack with no layer, for an unknown cause. So the zero of these shifts is unsure by about that much, and those from the blank were mostly more negative than the measured ones.", "threshold_shift_of_all_cells_V": {"mean": -0.609, "standard_error": 0.068, "cells": 127, "mean_from_the_stack_with_no_layer": -0.345}, "r2SCAN": {"vacuum_step_hafnia_less_silica_eV": -1.426, "slab_gap_eV": 4.423, "highest_filled_state_shares": {"O": 0.96, "Si": 0.0, "Hf": 0.04, "B": 0.0, "La": 0.0}, "lowest_empty_state_shares": {"O": 0.47, "Si": 0.02, "Hf": 0.31, "B": 0.0, "La": 0.2}, "threshold_shift_V": 0.692, "largest_force_left_eV_per_angstrom": 0.117, "dopants": {"B": {"effective_coordination_number": 2.98, "oxygen_bond_angstrom": 1.374, "share_of_its_oxygens_on_Si": 0.17, "share_of_its_oxygens_on_Hf": 0.83}, "La": {"effective_coordination_number": 5.64, "oxygen_bond_angstrom": 2.425, "share_of_its_oxygens_on_Si": 0.48, "share_of_its_oxygens_on_Hf": 0.69}}, "Si_O_Si_bridges": 41, "oxygens_on_one_Si": 15, "O_O_bonds": 0}, "structure_from_the_learned_potentials": {"cell_angstrom": [10.5, 10.5, 30.0], "elements": "O O Si O O O O O O O Si O O O Si Si O O Si Si O O Si Si O O Si O Si Si O Si Si Si Si Si O Si Si O Si O Si O O O O O Si O O O O O O Si O O O O O O O Si O O Si O O O O O O Hf Hf Hf O O O Hf O O O O O Hf O O O Hf Hf Hf O O O Hf O O O O O Hf O O O O O O O Hf O O O O Hf O Hf O O Hf Hf O O O Hf O O O O O Hf O Hf Hf Hf Hf O Hf O O O Hf O Hf O O O B O O La O La La B O O La O O La O La O", "tags": "10100010110100101111011010000011100011111111101011110000100000100001011122112221211122111112122221211212212122121111121221112222222111121112222111111111111111111111", "positions_angstrom": [[8.528, 8.792, 10.341], [10.096, 2.97, 6.394], [2.978, 0.204, 12.205], [10.276, 7.886, 8.517], [8.275, 9.634, 7.873], [0.673, 5.413, 7.635], [7.827, 3.736, 10.796], [6.567, 9.819, 5.729], [1.26, 6.402, 10.096], [2.397, 1.436, 17.486], [7.968, 6.648, 6.743], [5.281, 6.961, 16.988], [10.433, 0.871, 7.938], [6.603, 4.826, 8.735], [8.223, 0.668, 14.107], [10.237, 1.318, 6.383], [7.466, 8.161, 15.722], [6.889, 4.678, 15.367], [0.09, 1.658, 12.477], [0.825, 5.828, 11.555], [8.426, 7.992, 5.887], [3.596, 1.14, 11.063], [3.575, 4.81, 11.937], [3.906, 7.888, 8.293], [3.844, 6.44, 11.634], [9.047, 0.356, 5.759], [1.273, 0.52, 8.769], [5.052, 3.951, 6.913], [8.095, 9.594, 6.261], [8.754, 8.41, 8.825], [5.39, 4.412, 11.23], [4.192, 7.992, 11.36], [3.186, 2.365, 10.05], [2.573, 0.771, 6.229], [4.541, 2.48, 7.364], [5.128, 10.182, 6.394], [3.149, 9.086, 12.069], [6.913, 7.188, 12.167], [5.208, 0.53, 14.438], [7.097, 0.411, 17.095], [6.671, 4.86, 10.338], [3.822, 0.648, 13.54], [3.979, 5.983, 17.193], [3.0, 3.771, 10.792], [1.96, 5.142, 12.494], [2.347, 10.496, 7.665], [4.024, 4.085, 13.354], [4.578, 6.407, 8.144], [9.434, 3.617, 10.411], [10.095, 4.838, 11.216], [7.157, 6.336, 10.805], [10.081, 2.26, 11.058], [7.896, 7.128, 8.312], [5.435, 1.147, 7.076], [3.135, 2.264, 6.568], [9.962, 4.317, 7.356], [9.308, 0.639, 12.843], [4.354, 2.448, 8.97], [2.32, 7.533, 8.054], [6.473, 6.124, 6.386], [8.878, 5.3, 6.633], [1.109, 0.936, 5.548], [4.143, 8.391, 9.806], [0.96, 6.769, 8.529], [9.624, 3.639, 8.803], [4.681, 8.892, 7.279], [5.628, 5.337, 7.536], [1.806, 1.966, 9.343], [3.78, 10.468, 5.47], [1.377, 0.588, 12.445], [8.174, 7.742, 12.996], [1.01, 10.011, 9.971], [5.764, 5.692, 22.52], [7.019, 2.19, 24.101], [7.897, 6.32, 14.729], [0.462, 9.291, 20.421], [8.487, 5.694, 22.706], [5.765, 2.19, 22.519], [5.727, 0.441, 24.476], [5.92, 8.898, 16.952], [5.725, 7.446, 24.475], [1.315, 3.822, 19.042], [6.942, 4.596, 19.423], [8.839, 10.019, 15.064], [0.472, 3.942, 24.467], [9.603, 7.442, 22.994], [4.655, 0.296, 20.812], [6.996, 7.238, 20.439], [7.316, 0.054, 20.253], [3.465, 0.471, 19.099], [9.937, 3.4, 15.333], [7.021, 9.188, 24.101], [9.463, 5.173, 14.416], [3.239, 2.193, 22.715], [5.767, 9.187, 22.518], [9.601, 3.942, 22.993], [0.473, 0.441, 24.468], [7.264, 8.776, 18.484], [8.489, 9.191, 22.707], [4.473, 4.02, 20.768], [3.981, 4.298, 16.908], [4.351, 7.445, 23.005], [0.438, 2.705, 13.596], [8.168, 7.44, 24.524], [2.913, 3.942, 24.527], [4.526, 7.538, 20.877], [5.725, 3.944, 24.476], [8.251, 2.176, 14.682], [8.166, 3.942, 24.52], [1.764, 9.191, 24.101], [6.486, 6.026, 13.272], [0.471, 7.442, 24.468], [4.798, 9.491, 18.553], [9.673, 3.71, 20.728], [5.475, 5.824, 20.376], [4.991, 9.835, 15.452], [0.62, 2.31, 20.288], [0.515, 5.686, 22.511], [3.978, 5.702, 18.869], [1.765, 5.69, 24.1], [7.02, 5.692, 24.101], [9.901, 7.584, 20.845], [2.586, 1.98, 20.18], [2.157, 9.602, 19.604], [9.602, 0.443, 22.995], [3.237, 9.194, 22.715], [2.912, 0.442, 24.53], [3.237, 5.694, 22.714], [0.512, 2.19, 22.513], [8.168, 0.44, 24.523], [4.353, 0.443, 23.006], [8.075, 2.223, 18.89], [8.411, 0.245, 18.586], [8.644, 7.523, 19.306], [5.856, 9.091, 20.333], [4.353, 3.944, 23.004], [9.779, 9.164, 18.752], [3.291, 3.671, 18.991], [8.917, 3.646, 17.004], [0.514, 9.187, 22.513], [8.485, 2.191, 22.707], [1.766, 2.191, 24.099], [2.911, 7.442, 24.528], [8.872, 4.209, 18.931], [0.548, 1.772, 16.108], [1.204, 4.344, 15.628], [2.738, 6.644, 16.439], [8.712, 8.694, 15.374], [9.204, 6.032, 18.265], [10.054, 0.521, 20.827], [2.774, 2.84, 15.191], [9.677, 7.764, 15.314], [6.3, 2.23, 20.372], [10.258, 9.048, 11.632], [1.002, 1.493, 17.358], [5.214, 2.038, 15.075], [5.683, 8.246, 11.962], [1.122, 6.443, 14.816], [0.156, 1.315, 18.444], [6.658, 0.434, 13.626], [6.573, 2.826, 16.875], [0.428, 7.067, 12.506], [6.294, 3.641, 13.362], [4.739, 2.193, 18.57]]}, "structure_after_r2SCAN": {"cell_angstrom": [10.5, 10.5, 30.0], "elements": "O O Si O O O O O O O Si O O O Si Si O O Si Si O O Si Si O O Si O Si Si O Si Si Si Si Si O Si Si O Si O Si O O O O O Si O O O O O O Si O O O O O O O Si O O Si O O O O O O Hf Hf Hf O O O Hf O O O O O Hf O O O Hf Hf Hf O O O Hf O O O O O Hf O O O O O O O Hf O O O O Hf O Hf O O Hf Hf O O O Hf O O O O O Hf O Hf Hf Hf Hf O Hf O O O Hf O Hf O O O B O O La O La La B O O La O O La O La O", "tags": "10100010110100101111011010000011100011111111101011110000100000100001011122112221211122111112122221211212212122121111121221112222222111121112222111111111111111111111", "positions_angstrom": [[8.518, 8.792, 10.338], [10.096, 2.97, 6.394], [3.035, 0.284, 12.253], [10.276, 7.886, 8.517], [8.275, 9.634, 7.873], [0.673, 5.413, 7.635], [7.852, 3.79, 10.816], [6.567, 9.819, 5.729], [1.304, 6.396, 10.078], [2.528, 1.763, 17.592], [7.968, 6.648, 6.743], [5.426, 7.212, 17.058], [10.433, 0.871, 7.938], [6.603, 4.826, 8.735], [8.303, 0.862, 14.184], [10.237, 1.318, 6.383], [7.57, 8.354, 15.764], [6.976, 4.876, 15.369], [0.17, 1.771, 12.527], [0.852, 5.902, 11.552], [8.426, 7.992, 5.887], [3.625, 1.192, 11.081], [3.611, 4.874, 11.92], [3.906, 7.888, 8.293], [3.882, 6.515, 11.648], [9.047, 0.356, 5.759], [1.273, 0.52, 8.769], [5.052, 3.951, 6.913], [8.095, 9.594, 6.261], [8.754, 8.41, 8.825], [5.403, 4.487, 11.231], [4.221, 8.066, 11.357], [3.189, 2.392, 10.054], [2.573, 0.771, 6.229], [4.541, 2.48, 7.364], [5.128, 10.182, 6.394], [3.212, 9.167, 12.106], [6.956, 7.287, 12.129], [5.278, 0.704, 14.49], [7.221, 0.682, 17.145], [6.694, 4.902, 10.337], [3.9, 0.75, 13.574], [4.114, 6.242, 17.248], [3.028, 3.804, 10.797], [1.996, 5.211, 12.476], [2.347, 10.496, 7.665], [4.072, 4.185, 13.357], [4.578, 6.407, 8.144], [9.464, 3.682, 10.424], [10.091, 4.936, 11.218], [7.187, 6.378, 10.802], [10.152, 2.363, 11.106], [7.896, 7.128, 8.312], [5.435, 1.147, 7.076], [3.135, 2.264, 6.568], [9.962, 4.317, 7.356], [9.359, 0.797, 12.908], [4.354, 2.448, 8.97], [2.32, 7.533, 8.054], [6.473, 6.124, 6.386], [8.878, 5.3, 6.633], [1.109, 0.936, 5.548], [4.132, 8.427, 9.796], [0.96, 6.769, 8.529], [9.624, 3.639, 8.803], [4.681, 8.892, 7.279], [5.628, 5.337, 7.536], [1.814, 1.967, 9.348], [3.78, 10.468, 5.47], [1.432, 0.667, 12.49], [8.212, 7.871, 12.966], [1.0, 10.026, 9.979], [5.93, 6.031, 22.606], [7.184, 2.529, 24.188], [7.974, 6.524, 14.713], [0.597, 9.618, 20.504], [8.653, 6.033, 22.793], [5.93, 2.53, 22.606], [5.892, 0.78, 24.563], [6.056, 9.14, 17.034], [5.891, 7.786, 24.562], [1.457, 4.136, 19.132], [7.11, 4.909, 19.509], [8.93, 10.232, 15.153], [0.638, 4.282, 24.554], [9.769, 7.781, 23.081], [4.812, 0.616, 20.897], [7.15, 7.56, 20.519], [7.472, 0.364, 20.299], [3.628, 0.783, 19.192], [10.028, 3.636, 15.351], [7.186, 9.528, 24.188], [9.54, 5.373, 14.411], [3.405, 2.532, 22.802], [5.933, 9.526, 22.604], [9.767, 4.281, 23.08], [0.638, 0.781, 24.555], [7.421, 9.058, 18.535], [8.654, 9.53, 22.794], [4.625, 4.35, 20.859], [4.107, 4.561, 16.983], [4.517, 7.784, 23.092], [0.523, 2.817, 13.65], [8.334, 7.779, 24.611], [3.079, 4.281, 24.614], [4.694, 7.856, 20.957], [5.891, 4.284, 24.563], [8.338, 2.378, 14.744], [8.332, 4.281, 24.606], [1.929, 9.53, 24.188], [6.538, 6.167, 13.278], [0.637, 7.781, 24.555], [4.953, 9.797, 18.635], [9.807, 4.013, 20.799], [5.63, 6.139, 20.448], [5.078, 10.042, 15.548], [0.776, 2.626, 20.396], [0.68, 6.025, 22.598], [4.121, 5.999, 18.931], [1.931, 6.029, 24.186], [7.186, 6.031, 24.188], [10.038, 7.916, 20.936], [2.739, 2.296, 20.273], [2.294, 9.948, 19.694], [9.768, 0.782, 23.082], [3.402, 9.534, 22.802], [3.078, 0.782, 24.617], [3.403, 6.033, 22.8], [0.677, 2.529, 22.6], [8.334, 0.78, 24.609], [4.518, 0.782, 23.093], [8.2, 2.522, 18.9], [8.548, 0.544, 18.623], [8.803, 7.821, 19.387], [6.013, 9.406, 20.415], [4.519, 4.284, 23.091], [9.921, 9.478, 18.846], [3.431, 3.972, 19.075], [9.047, 3.964, 17.031], [0.679, 9.526, 22.6], [8.65, 2.53, 22.794], [1.931, 2.531, 24.186], [3.077, 7.781, 24.615], [9.034, 4.495, 18.979], [0.662, 2.052, 16.213], [1.305, 4.582, 15.605], [2.886, 6.89, 16.458], [8.807, 8.893, 15.407], [9.377, 6.328, 18.362], [10.212, 0.847, 20.927], [2.857, 3.04, 15.236], [9.783, 7.979, 15.272], [6.47, 2.555, 20.454], [10.211, 9.16, 11.66], [1.132, 1.808, 17.464], [5.281, 2.221, 15.105], [5.728, 8.339, 11.912], [1.249, 6.681, 14.824], [0.287, 1.643, 18.551], [6.742, 0.605, 13.7], [6.687, 3.089, 16.914], [0.494, 7.179, 12.472], [6.367, 3.804, 13.371], [4.9, 2.5, 18.668]]}, "run_times": ["melt and quench of 2 cells with the learned potential PET-MAD, 64 runs (164 atoms): 2,073 to 5,187 s each on 4 vCPUs (AMD EPYC, Intel Xeon).", "r²SCAN relaxation, 127 runs (164 atoms): 141 to 1,256 s each on 16 vCPUs (AMD EPYC, Intel Xeon).", "HSE06 single point, 4 runs (164 atoms): 614 to 1,033 s each on 16 vCPUs (Intel Xeon)."]}